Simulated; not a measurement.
{"material": "amorphous Ti₆₀Zr₄₀", "nominal_atomic_percent": {"Ti": 60.0, "Zr": 40.0}, "how_its_cells_were_made": "The learned potential PET-MAD-S 1.6 cooled 6 melts of about 100 atoms (starting temperature 1600 to 1800 K) at 14 to 130 K/ps, with its pressure corrected to DFT's, to 45% of their starting temperature, and then to 300 K in a few ps. VASP, in r²SCAN at one k-point, without spin, then relaxed each glass's atoms and volume at 0 K. So fast a quench leaves more disorder than a real glass has, and the composition may really crystallise or unmix.", "cell": "Number 4 of 4. One cell's values scatter about the glass's.", "atoms_in_the_cell": {"Ti": 60, "Zr": 40}, "structure": {"method": "A learned potential's quench, relaxed in r²SCAN by VASP.", "cubic_cell_side_angstrom": 12.549, "positions_angstrom": {"Ti": [[0.96, 9.74, 5.74], [3.27, 11.08, 11.03], [11.97, 5.1, 8.09], [0.63, 10.13, 8.7], [0.41, 8.81, 1.64], [10.34, 4.49, 1.31], [4.95, 8.94, 11.1], [10.93, 11.05, 6.34], [5.4, 3.98, 11.23], [1.38, 11.14, 0.61], [4.3, 2.21, 4.11], [4.43, 0.82, 9.54], [0.13, 7.41, 9.74], [1.68, 0.39, 9.81], [7.13, 4.69, 7.57], [6.17, 3.94, 4.05], [0.38, 5.25, 2.61], [8.15, 4.9, 10.13], [8.71, 6.65, 12.29], [10.78, 5.19, 10.97], [8.09, 10.22, 7.62], [5.77, 1.2, 1.9], [10.45, 5.1, 4.01], [0.06, 6.48, 0.13], [3.19, 11.29, 8.14], [9.0, 11.56, 11.97], [0.03, 7.5, 4.13], [2.41, 7.02, 4.98], [8.71, 3.29, 5.53], [0.29, 5.05, 5.4], [12.32, 3.6, 0.15], [1.08, 1.17, 12.49], [9.69, 2.74, 11.47], [11.81, 0.18, 8.4], [7.6, 5.87, 5.19], [6.43, 9.3, 5.63], [11.93, 2.76, 3.02], [1.47, 8.95, 11.49], [3.99, 4.15, 5.93], [2.24, 4.54, 0.52], [3.59, 11.99, 1.97], [3.65, 9.52, 0.78], [3.0, 4.72, 3.47], [2.42, 9.79, 3.36], [11.43, 9.91, 3.9], [4.96, 6.55, 6.81], [9.83, 5.35, 6.7], [9.44, 0.4, 9.72], [7.53, 7.47, 7.34], [0.89, 4.86, 10.32], [0.15, 7.69, 7.11], [7.57, 4.17, 0.26], [5.53, 9.43, 8.36], [12.21, 2.22, 10.29], [5.79, 11.28, 0.17], [2.46, 2.92, 10.73], [6.11, 2.47, 6.45], [7.9, 11.97, 1.95], [7.9, 8.18, 3.67], [3.64, 1.53, 7.06]], "Zr": [[5.75, 6.83, 0.48], [7.28, 1.39, 12.11], [3.48, 12.1, 4.84], [10.03, 8.15, 5.82], [4.92, 3.97, 1.43], [7.76, 9.19, 0.92], [11.93, 11.64, 11.12], [11.35, 2.38, 6.1], [8.63, 10.66, 4.54], [7.82, 8.9, 10.51], [7.02, 2.22, 9.2], [10.78, 10.84, 1.48], [3.68, 9.25, 6.12], [9.85, 7.11, 9.02], [2.13, 5.59, 7.65], [2.7, 7.05, 1.78], [10.79, 1.07, 0.96], [5.8, 12.0, 7.02], [4.08, 1.24, 12.24], [6.7, 0.46, 4.41], [8.78, 0.57, 6.86], [1.23, 2.71, 8.0], [8.44, 2.46, 2.64], [10.31, 0.37, 4.02], [9.88, 3.1, 8.58], [3.29, 6.37, 11.17], [1.62, 2.56, 4.98], [0.61, 12.36, 3.19], [4.42, 4.1, 8.74], [5.93, 6.69, 9.78], [2.28, 2.18, 2.07], [5.55, 10.19, 3.05], [5.15, 7.06, 3.8], [2.84, 8.27, 8.86], [10.86, 8.7, 11.75], [10.35, 10.13, 9.03], [0.92, 12.5, 6.29], [10.44, 7.55, 2.19], [6.71, 11.62, 9.95], [7.94, 5.66, 2.44]]}}, "density": {"method": "The volume that VASP's r²SCAN gave after the learned potential's quench.", "known_error": "Against 31 measured amorphous metals it was 3% high on average, and its root-mean-square error in a change was 9%.", "g_per_cm3": 5.48}, "resistivity": {"method": "Calculated by the Kubo–Greenwood formula, in r²SCAN without spin, by our plane-wave PAW DFT code, at 500 eV on a shifted 3×3×3 mesh. The formula's delta function is broadened to a half-width of 0.1 eV at 1/e of its height. The conductivity is averaged over the axes. The structure is VASP's relaxed one, with no thermal motion, so the temperature enters only by the Fermi function. Spin–orbit coupling, localisation beyond the cell, and a real sample's impurities, voids and surfaces are left out.", "known_error": "It narrowly missed our bar on 93 measured amorphous metals with under 40% of Mn, Fe and Co. It was about 10% low on average, and the root-mean-square error of the logarithm was 26% (32% among films), against 53% for one constant. By a split made afterwards, the 71 that are based on transition metals give 21% against 28%, with 83% of clearly different pairs in the right order, where our bar is 85%. All ten that measure over 300 µΩ cm came out at 0.4 to 0.7 of that. Only one of the 93 held nitrogen, and none was a boride or phosphide of an early transition metal.", "cautions": ["Some of these results are doubtful; see the notes after them."], "at_300_k_microohm_cm": 175.0, "at_other_broadenings_microohm_cm": {"0.05 eV": 178.0, "0.2 eV": 167.0, "0.4 eV": 157.0}, "notes_on_the_results": {"cautions": ["In this cell, Bragg reflections are stronger than in most of our glasses, and such partial order can lower the resistivity.", "In this cell, the program found no broadening at which the conductivity is level at 300 K.", "Among the checked alloys that were calculated at 100 to 200 µΩ cm, one constant did as well as this method (22%), so a small difference from another such alloy may not be real."]}}, "density_of_states": {"method": "Our sums over the same levels, in r²SCAN without spin, by our plane-wave PAW DFT code, each broadened by exp(−x²/s²) with s = 0.15 eV, and counting both spins.", "known_error": "It wasn't checked against measurements. A measured Sommerfeld coefficient is larger than the bare one, by the electrons' coupling to vibrations and spins.", "at_the_fermi_level_per_ev_and_atom": 1.2}, "run_times": ["r²SCAN ground state and Kubo–Greenwood sums in our DFT code (100 atoms): 347 s on 16 vCPUs (AMD EPYC)."]}